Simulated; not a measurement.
{"formula": "NaClO4·2H2O", "space_group": "P-1", "property": "band gap under pressure", "method": {"name": "r²SCAN+rVV10, from cells of slightly less and more volume with the shape and atoms relaxed, at 0 K", "program": "dft", "known_error": "In our tests of r²SCAN on nine mostly stiff crystals without moments, the gap's dE/d ln V was on average 1.0 eV from the measured one and its dE/dP 7 meV per GPa, though a soft crystal's error per GPa can be many times that."}, "notes": ["Its molecules, chains or layers are only weakly bound to one another, so the modulus, and any slope per GPa, is rough.", "The remaining notes are on the crystal's structure and ground state.", "The gap in r²SCAN+rVV10 is typically 20 to 30% too narrow, by our tests."], "values": {"gap_slope_with_pressure_meV_per_GPa": 127, "gap_slope_with_log_volume_eV": -2.26, "least_direct_gap_slope_with_log_volume_eV": -2.7, "hydrostatic_bulk_modulus_GPa": 17.8}, "structure": {"cell": {"a": 6.012, "b": 6.895, "c": 7.399, "alpha": 63.9, "beta": 84.4, "gamma": 68.81}, "sites": [["Na", "2i", 0.2067, 0.1092, 0.0121], ["H", "2i", 0.1463, 0.6947, 0.3107], ["H", "2i", 0.2711, 0.6107, 0.1544], ["H", "2i", 0.4523, 0.1743, 0.6405], ["H", "2i", 0.4478, 0.929, 0.7257], ["Cl", "2i", 0.2218, 0.6451, 0.7242], ["O", "2i", 0.0303, 0.8432, 0.7263], ["O", "2i", 0.1612, 0.7465, 0.1664], ["O", "2i", 0.1542, 0.5675, 0.5929], ["O", "2i", 0.2816, 0.4581, 0.9269], ["O", "2i", 0.4335, 0.7068, 0.6528], ["O", "2i", 0.4529, 0.0439, 0.7661]], "relaxed_in": "r²SCAN+rVV10", "starting_structure": "a calculated one from the Materials Project"}, "ground_state": {"method": "r²SCAN+rVV10", "program": "dft", "energy_above_hull_meV_per_atom": 32, "band_gap_eV": 6.23, "magnetic_order": "none"}, "notes_on_the_results": {"notes": ["With 2% less and more volume (steps of 0.02 in ln V), and the shape and atoms relaxed, the pressure changes by +0.37 and −0.34 GPa, which is a bulk modulus of 17.8 GPa. Each 1% of volume changes a by 0.58%, b by 0.12% and c by 0.16%, and the angles too.", "The r²SCAN+rVV10 gap changes by +44 meV when squeezed and by −46 meV when stretched, so dE/d ln V is −2.26 eV and dE/dP is 126.7 meV per GPa.", "The least direct gap changes by +56 meV when squeezed and by −52 meV when stretched, so its dE/d ln V is −2.70 eV and its dE/dP is 151.3 meV per GPa."]}, "run_times": {"this_property": ["r²SCAN+rVV10 relaxation in a fixed cell, 11 runs (24 atoms, 150 k-points): from 14 s (1 step) to 43 s (10 steps) on 16 vCPUs (AMD EPYC), summing to 6.2 min.", "r²SCAN+rVV10 single point with band energies, 3 runs (24 atoms, bands at 69 k-points): from 9 s to 10 s (both of those: 48 k-points) on 16 vCPUs (AMD EPYC), summing to 28 s.", "Together these used 1.8 vCPU-hours."]}}